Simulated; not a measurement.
{"formula": "CsAcSnS4", "space_group": "P2_1/m", "property": "Bader charges", "method": {"name": "r²SCAN+rVV10, with Bader's analysis of the density", "program": "our DFT code", "known_error": "In our tests on over 100 crystals, our DFT code's and VASP's mean charges of an element differed by 0.01 e in the median, and by about 0.3 e at most, in perchlorates, where our DFT code's match a calculation with all the electrons."}, "notes": ["Sites are numbered by element in the order of the structure's list, and are given only where an element's atoms differ by 0.05 e or more.", "A Bader charge is not an oxidation state: in a salt it's usually smaller, and in an alloy it also counts how the atoms share the space.", "Our own script averages the atoms' charges, and gives any maximum of the density on a bond between two like atoms of a non-metal or metalloid to those atoms.", "The values leave out spin–orbit coupling.", "The remaining notes are on the crystal's structure and ground state.", "The gap in r²SCAN+rVV10 is typically 20 to 30% too narrow, by our tests."], "structure": {"cell": {"a": 7.047, "b": 6.95, "c": 9.47, "beta": 108}, "sites": [["Cs", "2e", 0.2355, 0.25, 0.4381], ["Ac", "2e", 0.2654, 0.25, 0.9456], ["Sn", "2e", 0.7161, 0.25, 0.8199], ["S", "2e", 0.917, 0.25, 0.6614], ["S", "2e", 0.9218, 0.25, 0.0747], ["S", "4f", 0.488, 0.5129, 0.7888]], "relaxed_in": "r²SCAN+rVV10", "starting_structure": "a calculated one from the Alexandria database"}, "values": {"mean_charges_e": {"Cs": 0.84, "Ac": 2.11, "Sn": 1.52, "S": -1.12}, "charges_of_unlike_sites_e": {"S1": -1.09, "S2": -1.14, "S3": -1.11}, "mean_basin_volumes_Å3": {"Cs": 38.9, "Ac": 24.9, "Sn": 17.4, "S": 34.4}}, "ground_state": {"method": "r²SCAN+rVV10", "program": "our DFT code", "energy_above_hull_meV_per_atom": 5, "magnetic_order": "none"}, "run_times": {"this_property": ["Our DFT code, r²SCAN+rVV10 single point with Bader charges (14 atoms, 90 k-points): 17 s on 16 vCPUs (AMD EPYC)."]}}